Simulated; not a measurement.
{"formula": "Zn2TiO4", "space_group": "P4_322", "property": "vacancy", "of": {"defect": "Ti vacancy", "charge": 0}, "method": {"name": "r²SCAN supercell, relaxed in a fixed cell", "program": "dft", "known_error": "In 25 pure metals the vacancy's energy was 0.3 eV from the measured one on average and up to 1.1 eV off, and five vacancies other than O's in compounds with a gap were 0.2 to 1.1 eV too low; no alloy or metallic compound was checked, and of magnetic compounds only two oxides, whose O vacancies were 0.3 and 0.9 eV too high."}, "notes": ["It is in a supercell of 112 atoms that repeats every 11.9 Å.", "In the compound the chemical potential of Ti is at most its element's, and wherever it is lower, the vacancy costs less by as much.", "Only the neutral defect was calculated, though in a crystal with a gap a charged one may cost less.", "The remaining notes are on the crystal's structure and ground state.", "The gap in r²SCAN is typically 20 to 30% too narrow, by our tests."], "caution": "Some of these results are doubtful; see the notes after them.", "values": {"formation_energy_with_its_atom_put_in_its_element_eV": 13.73, "the_same_with_no_atom_moved_eV": 16.08, "element_as": "ω-Ti (space group P6/mmm, lower in r²SCAN than its usual form)", "change_of_net_moment_muB": 2.0}, "structure": {"cell": {"a": 5.999, "c": 8.38}, "sites": [["Zn", "4a", 0, 0.2432, 0], ["Zn", "4c", 0.2534, 0.2534, 0.625], ["Ti", "4b", 0.5, 0.2376, 0], ["O", "8d", 0.0244, 0.2646, 0.2503], ["O", "8d", 0.265, 0.4844, 0.0168]], "relaxed_in": "r²SCAN", "starting_structure": "a measured one from the Crystallography Open Database"}, "ground_state": {"method": "r²SCAN", "program": "dft", "energy_above_hull_meV_per_atom": 13, "magnetic_order": "none"}, "notes_on_the_results": {"notes": ["Relaxing moves the nearest atoms: 6 O by between 0.36 Å inwards and 0.25 Å outwards. That counts only the distance from the site, and the whole move is up to 0.82 Å. The distances that shorten by 0.4 Å or more, to under 3.6 Å, are 1 O–O from 2.82 to 1.21 Å, 2 Zn–Zn from 3.63 to 3.15 Å, 4 O–Zn from 3.46 to 2.96 Å and 4 O–Zn from 3.59 to 3.13 Å.", "The crystal's gap in r²SCAN is 2.79 eV, and the vacancy leaves 2.0 empty states in it, about 0.9 eV above the valence band. Its filled levels lie up to about 0.2 eV above the valence band.", "Many real oxides, nitrides and halides trap a hole on one or two anions beside a cation's vacancy, and a functional without exact exchange tends to spread it. So such a vacancy's empty levels may lie much deeper in the gap, and nothing here shows that it is a shallow acceptor.", "A learned potential (PET-OMat) gave DFT its first guess. It also pushed the atoms around this vacancy to look for other minima, and the lowest that it reached in that way led DFT to the form that counts. Such a search can miss a still lower one. Six further starting structures for DFT had a new bond or two between the vacancy's anions. Those gave no clearly lower form. Also relaxed: the same site from a starting structure with bonded anions, 0.13 eV higher (its largest move is O's 1.70 Å, its shortest new contact is O–O at 1.40 Å and its highest filled level lies about 0.4 eV above the valence band); the same site from its first guess, 1.13 eV higher (its largest move is O's 0.26 Å); the same site from a starting structure with bonded anions, 1.38 eV higher (its largest move is O's 1.50 Å, its shortest new contact is O–O at 1.36 Å and its highest filled level lies about 0.3 eV above the valence band); the same site from a starting structure with bonded anions, 1.45 eV higher; the same site from a starting structure with bonded anions, 1.77 eV higher; the same site from a starting structure with bonded anions, 2.83 eV higher."]}, "run_times": {"this_property": ["The learned potential PET-OMat, relaxations of a supercell with a vacancy (111 atoms, 1 defect position): 1.7 min on 16 vCPUs (AMD EPYC).", "r²SCAN relaxation in a fixed cell, 13 runs (2×2×2 k-mesh): from 50 s (112 atoms, 7 steps) to 5.1 min (111 atoms, spin-polarised, 9 steps) on 16 vCPUs (AMD EPYC), summing to 34 min.", "r²SCAN single point, 25 runs (111 atoms): from 51 s to 2.8 min (both of those: 2×2×2 k-mesh, spin-polarised) on 16 vCPUs (AMD EPYC), summing to 35 min.", "r²SCAN single point, 2 runs (28 atoms): 10 s (32 k-points) and 14 s (64 k-points) on 4 vCPUs (AMD EPYC).", "Together these used 19 vCPU-hours.", "Its runs, timed or not, include those on the perfect crystal, but not any shared ones behind its element's energy."]}}